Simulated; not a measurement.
{"fragment": "cyclo[C(CHO)CHCHCHCH]", "formula": "C6H5O", "face": "Ir(100)", "about": "Part of a network of reactions for the thermal atomic layer deposition of Ir on itself. The slab was cut from the crystal at rev-vdW-DF2's lattice (a = 3.859 Å), and is 7.7 Å thick, with its lowest 60% of atoms held. In rev-vdW-DF2 its surface energy is 22% above that of the lowest face that was tried, (111). In rev-vdW-DF2's tests of this slab with Cl, CO and an adatom, a finer k-mesh than the energies' moved an energy of adsorption by up to 0.009 eV (0.5%), a wider cell (where the site was the same) by 0.02 eV (0.9%), and more held layers by 0.06 eV (3.3%), where the percentages are of those energies' mean size. This face is as it was cut. A real clean Ir(100) takes on a denser, nearly hexagonal top layer, which many adsorbates undo, and which wasn't calculated.", "method": "Plane-wave PAW DFT. rev-vdW-DF2 made the structures and vibrations, from starts that learned potentials proposed, and r²SCAN+rVV10, optB88-vdW and RPBE are single points on those structures. optB88-vdW is close kin to rev-vdW-DF2, so their agreement shows little, and RPBE has no dispersion, so it binds large fragments too weakly. A star marks what is adsorbed. Each fragment is alone in its cell on a clean face, where a film that grows is crowded and rough. Energies are electronic, with no zero-point energy unless they say so. The slab is Ir80, with its lowest 48 atoms held, in a cell of 1.19 nm² by 22.5 Å, with a dipole correction. Its k-mesh is 2×2 shifted for structures and 3×3 shifted for energies, which are extrapolated from a Gaussian smearing of 0.2 eV. Each energy had a search for lower electronic states. rev-vdW-DF2's also tested for a magnet, and the other methods have spin only where it found one. Free molecules and solids were relaxed in rev-vdW-DF2 too, in cells and meshes of their own, and each method has one cutoff for them and the slab. Atoms count as bonded within 1.22 times the sum of their covalent radii plus 0.1 Å, and hollows of different stacking aren't told apart. Wavenumbers are with the slab held still, so by the reduced mass the stretch of a bond to one of its atoms is too low, by up to about half where that atom is much the lighter.", "search": "The learned potential PET-MAD relaxed 112 starts, which were made by docking it at random sites. It then tried 96 changes to the lowest. Another learned potential relaxed 144 more starts. DFT relaxed 5 of the proposed structures.", "known_errors": ["Against 9 binding energies of H, O and small molecules on Ru, Rh and Ir, derived from measurements, the mean absolute error was 0.33 eV (29% of the mean size) in rev-vdW-DF2, 0.49 (43%) in r²SCAN+rVV10, 0.33 (29%) in optB88-vdW and 0.29 (25%) in RPBE. In rev-vdW-DF2, all of them were too strong. RPBE's error is mostly that of NH₃ and two alkanes, which it binds too weakly or not at all. In rev-vdW-DF2, 7 differences between them of over 0.2 eV (0.61 on average) were 25% off, and 100% had the right sign. So rev-vdW-DF2 missed our pass mark (0.2 eV and 25%, with differences under 50% off and 85% right in sign). Trends between faces are barely tested. No measured case had a halogen, a precursor or a large ligand, or was on Mo or a compound.", "A random 75 early fragments were searched again, about three times as hard and from another seed. In rev-vdW-DF2 that found a state over 0.1 eV lower (3% of a mean formation energy) in 6 of them, by at most 0.8 eV. The larger ones among them had had about 50 to 65 starts on PET-MAD, where later ones have 112."], "first_starts_that_became_something_else_on_PET-MAD": {"cyclo[C(CHO)CCHCHCH]* + H*": 8, "cyclo[C(CHO)CHCCHCH]* + H*": 6, "cyclo[C(CO)CHCHCHCH]* + H*": 1, "cyclo[C(CO)CHCCHCH]* + 2 H*": 1, "others": 1}, "formation_energy_eV": {"reaction": "H2O(g) + 6 CH4(g) → cyclo[C(CHO)CHCHCHCH]* + 10.5 H2(g)", "rev-vdW-DF2": 4.63, "r²SCAN+rVV10": 5.17, "optB88-vdW": 4.73, "RPBE": 7.22, "range": "2.59 eV, 48% of their mean size (0.54 eV without RPBE)", "signs": "agree"}, "in_rev-vdW-DF2": {"bonded": "O to 1 Ir; C to 1 Ir (×6)", "bonds_to_the_slab_Å": {"O1–Ir(s)": [2.09], "C2–Ir(s)": [2.16], "C4–Ir(s)": [2.21], "C5–Ir(s)": [2.2], "C7–Ir(s)": [2.35], "C9–Ir(s)": [2.26], "C11–Ir(s)": [2.12]}, "own_bonds_Å": {"O1–C2": 1.34, "C2–C4": 1.46, "C4–C5": 1.5, "C5–C7": 1.47, "C7–C9": 1.43, "C4–C11": 1.49, "C9–C11": 1.49}, "bader_charge_e": -0.47, "bader_charges_e": {"O1": -0.98, "C2": 0.56, "C4": -0.09, "C5": -0.1, "C7": -0.09, "C9": -0.09, "C11": -0.09}, "work_function_eV": {"clean": 5.81, "with_it": 4.95}, "d_band_centre_of_the_bonded_atoms_when_clean_eV": -2.02, "largest_move_of_a_slab_atom_Å": 0.14, "wavenumbers_cm-1": "87 112 142 215 294 334 380 413 443 519 585 634 666 754 783 801 820 822 888 901 943 960 1037 1071 1144 1177 1218 1276 1309 1335 1341 2927 3036 3044 3100 3122", "poses_and_their_eV_above_it_on_the_structures_mesh": [["O to 1 Ir; C to 1 Ir (×6)", 0.0], ["O to 2 Ir; C to 2 Ir; C to 1 Ir (×5)", 0.07], ["O to 1 Ir; C to 1 Ir (×6)", 0.09]], "structure_Å": "O1 0.00 0.00 2.05; C2 -0.38 -1.29 2.06; H3 -1.38 -1.49 2.48; C4 0.55 -2.41 2.01; C5 0.14 -3.85 2.06; H6 -0.74 -4.13 2.65; C7 1.38 -4.62 2.18; H8 1.41 -5.64 2.58; C9 2.51 -3.74 2.16; H10 3.48 -3.98 2.60; C11 2.04 -2.34 2.04; H12 2.51 -1.55 2.65; Ir(s) -0.25 0.75 0.11; Ir(s) -0.32 -1.99 0.01; Ir(s) -0.28 -4.69 0.07; Ir(s) 2.51 -4.72 0.13; Ir(s) 2.48 -1.96 0.01"}, "run_times": ["a search for a fragment's poses with the learned potential PET-MAD (92 atoms): 898 s on 16 vCPUs (AMD EPYC).", "relaxations with a learned potential, and not DFT (92 atoms): 11 s on one shared H100.", "rev-vdW-DF2 relaxation of a slab, 6 runs (80 to 92 atoms): 58 to 320 s each on 16 vCPUs (AMD EPYC, Intel Xeon).", "rev-vdW-DF2 single point on a slab, with a search for lower electronic states, 4 runs (80 to 92 atoms): 42 to 741 s each on 16 vCPUs (AMD EPYC, Intel Xeon).", "r²SCAN+rVV10 single point on a slab, with a search for lower electronic states, 2 runs (80 to 92 atoms): 184 to 232 s each on 16 vCPUs (AMD EPYC).", "optB88-vdW single point on a slab, with a search for lower electronic states, 2 runs (80 to 92 atoms): 99 to 103 s each on 16 vCPUs (AMD EPYC, Intel Xeon).", "RPBE single point on a slab, with a search for lower electronic states, 2 runs (80 to 92 atoms): 53 to 84 s each on 16 vCPUs (AMD EPYC, Intel Xeon).", "rev-vdW-DF2 force constants of an adsorbate by finite differences in the DFT code, 2 runs (92 atoms): 1,384 to 2,044 s each on 16 vCPUs (Intel Xeon)."]}